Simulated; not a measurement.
{"formula": "Pt4Cu3Sb", "space_group": "I4/mmm", "property": "relaxed structure and formation energy", "method": {"name": "r²SCAN", "program": "our DFT code", "known_error": "On alloys and other crystals with few anions or none in our tests, it missed measured formation enthalpies by 0.05 eV per atom and volumes by 1.5% on average. Its competing phases and elements may have used any of our builds. Put on one zero, their energies agreed within 0.13 meV per atom in nine of ten, but about one magnetic run in fifty ended in another state."}, "notes": ["A learned potential took the relaxation's first steps, and DFT finished it. No distortion of lower symmetry was looked for, except any that an order of spins or orbitals brings, so the crystal may be unstable against one.", "The values with spin–orbit coupling rest on a further run, with no atom moved. All the others leave it out. In our tests on six compounds, our DFT code and VASP differed by 0.01 eV per atom on average in the coupling's effect on the formation energy.", "The hull is built from a list of measured and predicted phases of these elements, in the same method. Most of those were relaxed by a learned potential and then loosely by DFT, which in a few left the potential's cell as it was.", "In our tests the cohesive energies of 22 transition metals missed by 0.4 eV per atom on average, and a compound carries its elements' errors in proportion.", "The states at the Fermi level are averaged over about 0.1 eV.", "A label such as Cu1 counts that element's sites, in the structure's order.", "The formation energy is relative to fcc Pt, fcc Cu and rhombohedral Sb.", "Our list of phases has no other structure of this formula, so none was compared."], "structure": {"cell": {"a": 4.019, "c": 14.358}, "sites": [["Pt", "8g", 0, 0.5, 0.1296], ["Cu", "2a", 0, 0, 0], ["Cu", "4e", 0, 0, 0.2488], ["Sb", "2b", 0, 0, 0.5]], "relaxed_in": "r²SCAN", "before_relaxation": {"source": "a calculated one from the Alexandria database", "space_group": "I4/mmm", "cell": {"a": 4.056, "c": 14.53}, "sites": [["Pt", "8g", 0, 0.5, 0.1295], ["Cu", "2a", 0, 0, 0], ["Cu", "4e", 0, 0, 0.2487], ["Sb", "2b", 0, 0, 0.5]]}}, "values": {"formation_energy_eV_per_atom": -0.226, "energy_above_hull_meV_per_atom": 23, "cohesive_energy_eV_per_atom": 4.84, "band_gap_eV": 0.0, "states_at_fermi_level_per_eV_per_atom": 0.31, "unenhanced_sommerfeld_coefficient_mJ_per_K2_per_mol_of_atoms": 0.73, "density_g_per_cm3": 15.64, "volume_Å3_per_atom": 14.5, "magnetic_order": "none", "formation_energy_with_spin_orbit_eV_per_atom": -0.197, "band_gap_with_spin_orbit_eV": 0.0, "states_at_fermi_level_with_spin_orbit_per_eV_per_atom": 0.31, "dimensions_of_bonding": 3, "is_polar": false, "nearest_neighbours_Å": {"Pt–Cu": 2.64, "Pt–Sb": 2.74}, "neighbours": {"Pt": "6 Cu (2 at 2.64, 2 at 2.66 and 2 at 2.74 Å), 2 Sb at 2.74 Å and 4 Pt at 2.84 Å [cuboctahedron]", "Cu1": "8 Pt at 2.74 Å and 4 Sb at 2.84 Å [cuboctahedron]", "Cu2": "8 Pt (4 at 2.64 and 4 at 2.66 Å) and 4 Cu at 2.84 Å [cuboctahedron]", "Sb": "8 Pt at 2.74 Å and 4 Cu at 2.84 Å [cuboctahedron]"}, "lowest_mixture_of_other_formulas": [{"formula": "PtCu", "space_group": "R-3m", "share_of_atoms": 0.75, "formation_energy_eV_per_atom": -0.184, "structure_is_from": "the Materials Project"}, {"formula": "Pt3Sb2", "space_group": "R32", "share_of_atoms": 0.156, "formation_energy_eV_per_atom": -0.387, "structure_is_from": "our own calculations"}, {"formula": "PtSb2", "space_group": "Pa-3", "share_of_atoms": 0.094, "formation_energy_eV_per_atom": -0.53, "structure_is_from": "the Materials Project"}], "energy_above_that_mixture_meV_per_atom": 23}, "notes_on_the_results": {"notes": ["The relaxed crystal is itself among the listed phases, one from Alexandria.", "No lower state came from starting with parallel spins."]}, "run_times": {"relaxation_and_ground_state": ["The learned potential PET-MAD, first guess at the structure, which DFT may not use (8 atoms): 15 s on 4 vCPUs (AMD EPYC).", "Our DFT code, r²SCAN single point, 5 runs (8 atoms): from 8 s (72 k-points, spin-polarised) to 14 s (800 k-points) on 4 vCPUs (AMD EPYC), summing to 53 s.", "Our DFT code, r²SCAN relaxation (8 atoms, 400 k-points, 6 steps): 15 s on 4 vCPUs (AMD EPYC).", "Our DFT code, r²SCAN relaxation (8 atoms, 800 k-points, 5 steps): 12 s on 16 vCPUs (AMD EPYC).", "Our DFT code, r²SCAN single point with band energies (8 atoms, 400 k-points, bands at 172 k-points): 23 s on 4 vCPUs (AMD EPYC).", "Our DFT code, r²SCAN single point with density of states (8 atoms, 147 k-points, 1,176-point k-mesh for the density of states): 14 s on 4 vCPUs (AMD EPYC).", "Our DFT code, r²SCAN+SOC single point with density of states (8 atoms, 147 k-points, 1,176-point k-mesh for the density of states): 18 s on 16 vCPUs (AMD EPYC).", "Together these used 16 vCPU-minutes."]}}